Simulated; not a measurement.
{"formula": "SrSO4", "space_group": "Pnma", "property": "the elastic constants, and the bulk, shear and Young's moduli", "method": {"name": "small strains, starting from the crystal as relaxed in LDA", "program": "our DFT code", "run_in": "LDA", "as_run": ["Our DFT code strained the relaxed crystal, in LDA."], "in_general": "The cell is strained slightly along each independent direction, its atoms are relaxed, and the elastic constants are read from the stresses, in the ground state's own method and magnetic order. The moduli are Hill's means for a dense polycrystal at 0 K. They say how a perfect crystal gives at first, and nothing of when it yields or breaks. Our DFT code, VASP or ABINIT gives the forces and stresses, and our own scripts fit the constants to them. Outside our DFT code they also relax the atoms, and they correct VASP's stress for its cutoff."}, "notes": ["Our DFT code strained the relaxed crystal, in LDA."], "caution": "Some of these results are doubtful; see the notes after them.", "values": {"bulk_modulus_in_GPa": null, "shear_modulus_in_GPa": null, "Young's_modulus_in_GPa": null}, "structure": {"cell": {"a": 8.204, "b": 5.233, "c": 6.747}, "sites": [["Sr", "4c", 0.1832, 0.25, 0.1569], ["S", "4c", 0.0638, 0.25, 0.6846], ["O", "4c", 0.1987, 0.25, 0.5403], ["O", "4c", 0.4038, 0.25, 0.911], ["O", "8d", 0.0791, 0.0203, 0.8132]], "relaxed_in": "LDA", "starting_structure": "a measured one from the Crystallography Open Database"}, "notes_on_the_results": {"notes": ["Stiffness: a strain of about 1% moves atoms by up to 0.23 Å, too far for the stresses to be taken as linear in it, so there are no reliable elastic constants. The crystal is very soft along that motion, or unstable. Atoms of the site O2 move furthest, one of them roughly along [02−1], under the strain ε₁ = +1%, ε₄ = +1.5% (x along a and y in the plane of a and b).", "A linear fit to the stresses all the same gives, in GPa, C₁₁ = 129, C₁₂ = 61.8, C₁₃ = 58.7, C₂₂ = 111, C₂₃ = 40.7, C₃₃ = 147, C₄₄ = −11.1, C₅₅ = 48.8, C₆₆ = 25.7 (atoms relaxed under strains of about 1%, x along a and y in the plane of a and b). By those the crystal would be mechanically unstable. These numbers may be far off, and don't count as results."]}, "run_times": {"this_calculation": ["Our DFT code, LDA relaxation in a fixed cell for the elastic constants, 6 runs (24 atoms, 72 k-points): from 23 s (6 steps) to 92 s (14 steps) on 16 vCPUs, summing to 5.4 min."]}}